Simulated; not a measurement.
{"formula": "Ba4ZnGa3", "space_group": "Pmm2", "property": "relaxed structure and formation energy", "method": {"name": "r²SCAN", "program": "dft", "known_error": "On alloys and other crystals with few anions or none in our tests, it missed measured formation enthalpies by 0.05 eV per atom and volumes by 1.5% on average. Its competing phases and elements may have used any of our builds. Put on one zero, their energies agreed within 0.13 meV per atom in nine of ten, but about one magnetic run in fifty ended in another state."}, "notes": ["A learned potential took the relaxation's first steps, and DFT finished it. No distortion of lower symmetry was looked for, except any that an order of spins or orbitals brings, so the crystal may be unstable against one.", "The hull is built from a list of measured and predicted phases of these elements, in the same method. Most of those were relaxed by a learned potential and then loosely by DFT, which in a few left the potential's cell as it was.", "The states at the Fermi level are averaged over about 0.1 eV.", "A label such as Ba1 counts that element's sites, in the structure's order.", "The formation energy is relative to bcc Ba, hcp Zn and α-Ga.", "Our list of phases has no other structure of this formula, so none was compared."], "caution": "Some of these results are doubtful; see the notes after them.", "structure": {"cell": {"a": 4.606, "b": 5.376, "c": 11.168}, "sites": [["Ba", "1a", 0, 0, 0], ["Ba", "1b", 0, 0.5, 0.4975], ["Ba", "1c", 0.5, 0, 0.7029], ["Ba", "1d", 0.5, 0.5, 0.2025], ["Zn", "1a", 0, 0, 0.3116], ["Ga", "1b", 0, 0.5, 0.8007], ["Ga", "1c", 0.5, 0, 0.3927], ["Ga", "1d", 0.5, 0.5, 0.9002]], "relaxed_in": "r²SCAN", "before_relaxation": {"source": "a calculated one from the Alexandria database", "space_group": "Pmm2", "cell": {"a": 4.654, "b": 5.329, "c": 11.413}, "sites": [["Ba", "1a", 0, 0, 0], ["Ba", "1b", 0, 0.5, 0.4994], ["Ba", "1c", 0.5, 0, 0.7052], ["Ba", "1d", 0.5, 0.5, 0.2069], ["Zn", "1a", 0, 0, 0.3097], ["Ga", "1b", 0, 0.5, 0.8002], ["Ga", "1c", 0.5, 0, 0.3989], ["Ga", "1d", 0.5, 0.5, 0.9056]]}}, "values": {"formation_energy_eV_per_atom": -0.388, "energy_above_hull_meV_per_atom": 31, "cohesive_energy_eV_per_atom": 2.66, "band_gap_eV": 0.0, "states_at_fermi_level_per_eV_per_atom": 0.77, "unenhanced_sommerfeld_coefficient_mJ_per_K2_per_mol_of_atoms": 1.81, "density_g_per_cm3": 4.95, "volume_Å3_per_atom": 34.57, "magnetic_order": "ferromagnetic", "kind_of_order_is_decided_in_this_method": false, "net_moment_μB_per_formula_unit": 0.86, "dimensions_of_bonding": 3, "is_polar": true, "nearest_neighbours_Å": {"Zn–Ga": 2.47, "Ga–Ga": 2.56, "Ba–Ga": 3.38, "Ba–Zn": 3.4}, "neighbours": {"Ba1": "1 Zn at 3.48 Å, 6 Ga (2 at 3.49 and 4 at 3.71 Å) and 6 Ba (2 at 4.04 and 4 at 4.20 Å)", "Ba2": "5 Ga (1 at 3.39 and 4 at 3.73 Å), 2 Zn at 3.40 Å and 6 Ba (2 at 4.02 and 4 at 4.22 Å)", "Ba3": "7 Ga (1 at 3.46, 2 at 3.48 and 4 at 3.70 Å) and 6 Ba (2 at 4.04 and 4 at 4.22 Å)", "Ba4": "3 Ga (1 at 3.38 and 2 at 3.43 Å), 4 Zn at 3.74 Å and 6 Ba (2 at 4.02 and 4 at 4.20 Å)", "Zn": "2 Ga at 2.47 Å (137° apart) and 7 Ba (2 at 3.40, 1 at 3.48 and 4 at 3.74 Å)", "Ga1 and Ga3": "2 Ga at 2.56 Å (128° apart) and 7 Ba at 3.38 to 3.71 Å", "Ga2": "2 Zn at 2.47 Å (137° apart) and 7 Ba (2 at 3.43, 1 at 3.46 and 4 at 3.73 Å)"}, "lowest_mixture_of_other_formulas": [{"formula": "Ba8Ga7", "space_group": "P2_13", "share_of_atoms": 0.804, "formation_energy_eV_per_atom": -0.468, "structure_is_from": "the Materials Project"}, {"formula": "Ba2Zn3", "space_group": "Immm", "share_of_atoms": 0.166, "formation_energy_eV_per_atom": -0.215, "structure_is_from": "Alexandria"}, {"formula": "BaZn5", "space_group": "Cmcm", "share_of_atoms": 0.031, "formation_energy_eV_per_atom": -0.26, "structure_is_from": "the Materials Project"}], "energy_above_that_mixture_meV_per_atom": 31}, "notes_on_the_results": {"notes": ["The relaxed crystal is itself among the listed phases, one from Alexandria.", "The magnetic order is undecided, since the lowest states are too close to rank with confidence. DFT often gives a metal weak moments that the real one lacks, so this one's may not be real."]}, "run_times": {"relaxation_and_ground_state": ["The learned potential PET-MAD, first guess at the structure, which DFT may not use (8 atoms): 9 s on 4 vCPUs (Intel Xeon).", "r²SCAN single point, 10 runs (8 atoms): from 13 s (120 k-points, light settings) to 54 s (120 k-points, spin-polarised, light settings) on 4 vCPUs (AMD EPYC), summing to 5.7 min.", "r²SCAN single point (8 atoms, 336 k-points, spin-polarised): 27 s on 16 vCPUs (AMD EPYC).", "r²SCAN relaxation (8 atoms, 144 k-points, spin-polarised, 5 steps): 43 s on 16 vCPUs (AMD EPYC).", "r²SCAN single point with band energies (8 atoms, 336 k-points, bands at 158 k-points, spin-polarised): 43 s on 16 vCPUs (AMD EPYC).", "Together these used 53 vCPU-minutes."]}}